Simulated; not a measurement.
{"formula": "MnIrSb", "space_group": "F-43m", "property": "surface energy and work function", "of": {"face": "(1 1 0)", "termination": "MnIrSb, with MnIrSb at 2.16 Å beneath it as cut"}, "method": {"name": "r²SCAN on a slab", "program": "dft", "known_error": "In our r²SCAN tests on four faces of Fe and Ni, work functions were 0.25 to 1.0 eV too low, and Fe's mean surface energy matched measurement; other magnets' are untested."}, "notes": ["The slab was started in the crystal's magnetic order, and no other was tried at the face.", "The surface stress is rough: in our test on one face of a metal, it went from 0.8 to 1.9 N/m with the mesh and the thickness.", "The moments are sizes, for each element's outermost atoms, however deep those lie. Each is within a sphere whose radius is about 0.4 of its atom's shortest bond, so a change in that bond at the face changes the value by that alone.", "The cut breaks 15.1 Mn–Sb (3.06 Å), 7.6 Ir–Sb (2.65 Å) and 7.6 Mn–Ir (2.65 Å) bonds per nm², for the two new faces together.", "The slab is bare and stoichiometric. A learned potential (PET-OMat) chose its cut and starting positions, from which r²SCAN relaxed it. A reconstruction may have been missed, and no other thickness was tried.", "The values leave out spin–orbit coupling.", "The remaining notes are on the crystal's structure and ground state.", "r²SCAN can give a metal moments that are too large, or that the real one lacks, and can choose the wrong order.", "r²SCAN's large moments on Mn made several metals' volumes over 5% too large in our tests."], "caution": "The crystal's structure or ground state is in some doubt; see the notes after the results.", "values": {"surface_energy_J_per_m2": 1.3, "work_function_eV": 4.49, "tensile_surface_stress_averaged_over_directions_N_per_m": 0.8, "outer_atoms_move_out_from_slab_middle_A": {"Mn": -0.07, "Ir": -0.15, "Sb": 0.09}, "moment_within_spheres_of_topmost_atoms_μB": {"Mn": 4.09}, "their_moment_within_spheres_in_the_crystal_μB": {"Mn": 3.8}}, "structure": {"cell": {"a": 6.114}, "sites": [["Mn", "4a", 0, 0, 0], ["Ir", "4c", 0.25, 0.25, 0.25], ["Sb", "4b", 0.5, 0.5, 0.5]], "relaxed_in": "r²SCAN", "starting_structure": "a calculated one from the Materials Project", "slab": {"atoms": 15, "thickness_A": 10.8, "surface_cell": {"a": 4.32, "b": 6.11, "gamma": 90.0}}}, "ground_state": {"method": "r²SCAN", "program": "dft", "energy_above_hull_meV_per_atom": 38, "magnetic_order": "ferromagnetic", "kind_of_order_is_decided_in_this_method": false}, "notes_on_the_results": {"notes": ["The remaining notes are on the crystal's structure and ground state.", "The magnetic order is undecided, since the lowest states are too close to rank with confidence.", "A non-collinear magnetic order, of which none was calculated, is likely to be lower."]}, "run_times": {"this_property": ["The learned potential PET-OMat, first guess at the structure, which DFT may not use (3 atoms): 8 s on 4 vCPUs (AMD EPYC).", "The learned potential PET-OMat, screening and relaxations of candidate slabs, 3 runs (at most 96 atoms): from 26 s (1 face) to 87 s (7 faces) on 16 vCPUs (AMD EPYC), summing to 2.5 min.", "r²SCAN relaxation in a fixed cell, 5 runs (spin-polarised, cell with vacuum): from 19 s (12 atoms, 81 k-points, 5 steps) to 1.9 min (24 atoms, 45 k-points, 6 steps) on 16 vCPUs (AMD EPYC), summing to 4.3 min.", "r²SCAN single point, 7 runs (spin-polarised): from 20 s (12 atoms, 169 k-points, cell with vacuum) to 1.9 min (6 atoms, 2,002 k-points) on 16 vCPUs (AMD EPYC), summing to 6.4 min.", "r²SCAN single point, 3 runs (3 atoms, spin-polarised): from 99 s (3,211 k-points) to 3.1 min (3,510 k-points) on 4 vCPUs (AMD EPYC), summing to 6.6 min.", "Together these used 4.0 vCPU-hours.", "These runs were for 5 cuts of its faces together."]}}